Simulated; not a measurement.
{"formula": "Tl3ScSb2Te6", "space_group": "C2/m", "property": "relaxed structure and formation energy", "method": {"name": "r²SCAN+rVV10", "program": "our DFT code"}, "notes": ["A learned potential took the relaxation's first steps, and DFT finished it. No distortion of lower symmetry was looked for, except any that an order of spins or orbitals brings, so the crystal may be unstable against one.", "The values with spin–orbit coupling rest on a further run, with no atom moved. All the others leave it out. In our tests on six compounds, our DFT code and VASP differed by 0.01 eV per atom on average in the coupling's effect on the formation energy.", "The hull is built from a list of measured and predicted phases of these elements, in the same method. Most of those were relaxed by a learned potential and then loosely by DFT, which in a few left the potential's cell as it was.", "In our tests the cohesive energies of 22 transition metals missed by 0.4 eV per atom on average, and a compound carries its elements' errors in proportion.", "Without spin–orbit coupling, which lowers free atoms of Tl, Pb, Bi and Po, the cohesive energy is too high.", "A label such as Tl1 counts that element's sites, in the structure's order.", "Our list of phases has no other structure of this formula, so none was compared.", "Without spin–orbit coupling, a narrow gap in r²SCAN+rVV10 of a compound of Sb, Te, Hg or Tl can be too wide as well as too narrow.", "With spin–orbit coupling a gap in r²SCAN+rVV10 is usually too narrow, so it needn't be nearer the real one than the gap without."], "caution": "Some of these results are doubtful; see the notes after them.", "values": {"formation_energy_eV_per_atom": -0.524, "energy_above_hull_meV_per_atom": 0, "cohesive_energy_eV_per_atom": 3.18, "band_gap_eV": 0.69, "gap_is_direct": false, "least_direct_gap_eV": 0.99, "density_g_per_cm3": 7.05, "volume_Å3_per_atom": 32.71, "magnetic_order": "none", "formation_energy_with_spin_orbit_eV_per_atom": -0.488, "band_gap_with_spin_orbit_eV": 0.38, "least_direct_gap_with_spin_orbit_eV": 0.71, "dimensions_of_bonding": 3, "is_polar": false, "nearest_neighbours_Å": {"Sc–Te": 2.96, "Sb–Te": 3.06, "Tl–Te": 3.37}, "neighbours": {"Tl1": "6 Te (4 at 3.37 and 2 at 3.46 Å) [TlTe₆ octahedron, angles 78 to 102°]", "Tl2": "6 Te (2 at 3.37, 2 at 3.39 and 2 at 3.44 Å) [TlTe₆ octahedron, angles 78 to 101°]", "Sc": "6 Te at 2.96 Å [ScTe₆ octahedron]", "Sb": "6 Te (4 at 3.06 and 2 at 3.07 Å) [SbTe₆ octahedron, angles 85 to 93°]", "Te1": "1 Sc at 2.96 Å, 2 Sb at 3.06 Å and 3 Tl (2 at 3.39 and 1 at 3.46 Å)", "Te2": "1 Sc at 2.96 Å, 2 Sb at 3.06 and 3.07 Å and 3 Tl (2 at 3.37 and 1 at 3.44 Å)"}, "lowest_mixture_of_other_formulas": [{"formula": "TlSbTe2", "space_group": "R-3m", "share_of_atoms": 0.667, "formation_energy_eV_per_atom": -0.243, "structure_is_from": "the Materials Project"}, {"formula": "TlScTe2", "space_group": "R-3m", "share_of_atoms": 0.333, "formation_energy_eV_per_atom": -1.079, "structure_is_from": "the Materials Project"}], "energy_above_that_mixture_meV_per_atom": -2}, "structure": {"cell": {"a": 7.576, "b": 13.128, "c": 8.287, "beta": 107.74}, "sites": [["Tl", "2a", 0, 0, 0], ["Tl", "4g", 0, 0.3311, 0], ["Sc", "2d", 0, 0.5, 0.5], ["Sb", "4h", 0, 0.166, 0.5], ["Te", "4i", 0.2484, 0, 0.7121], ["Te", "8j", 0.2319, 0.3388, 0.712]], "relaxed_in": "r²SCAN+rVV10", "before_relaxation": {"source": "a calculated one from the Alexandria database", "space_group": "C2/m", "cell": {"a": 7.664, "b": 13.284, "c": 8.393, "beta": 107.73}, "sites": [["Tl", "2a", 0, 0, 0], ["Tl", "4g", 0, 0.3307, 0], ["Sc", "2d", 0, 0.5, 0.5], ["Sb", "4h", 0, 0.166, 0.5], ["Te", "4i", 0.2482, 0, 0.709], ["Te", "8j", 0.2305, 0.3391, 0.7092]]}}, "notes_on_the_results": {"notes": ["With a gap as narrow as this crystal's, r²SCAN+rVV10 can put the wrong valley lowest, as it does in Ge.", "Through its 6 Te, each Tl shares edges with 6 Tl, 2 Sc and 4 Sb, and corners with 2 Sc and 4 Sb. Through its 6 Te, Sc shares edges with 6 Tl and 6 Sb, and corners with 6 Tl. Through its 6 Te, Sb shares edges with 6 Tl, 3 Sc and 3 Sb, and corners with 6 Tl.", "The formation energy is relative to hcp Tl, hcp Sc (ferromagnetic in r²SCAN+rVV10, unlike the real metal; the moments lower that metal by about 40 meV per Sc atom), rhombohedral Sb and trigonal Te.", "The relaxed crystal is itself among the listed phases, one from Alexandria.", "No moments survive from a start with parallel spins.", "The band gap is indirect, from the zone-boundary point k = (0, 0, 0.5) to the zone-boundary point k = (0, 1, 0). The least direct gap lies at a point near k = (0, 0.32, 0.5). Here k is in the reciprocal axes of the conventional cell."], "on_the_method": {"known_error": "On compounds with a large volume per atom in our tests, it missed measured formation enthalpies by 0.06 eV per atom and volumes by 1.7% on average. Its competing phases and elements may have used any of our builds. Put on one zero, their energies agreed within 0.13 meV per atom in nine of ten, but about one magnetic run in fifty ended in another state."}}, "run_times": {"relaxation_and_ground_state": ["The learned potential PET-MAD, first guess at the structure, which DFT may not use (12 atoms): 13 s on 4 vCPUs (AMD EPYC).", "Our DFT code, r²SCAN+rVV10 single point, 2 runs (12 atoms): 9 s (40 k-points) and 28 s (3×3×3 k-mesh, spin-polarised) on 4 vCPUs.", "Our DFT code, r²SCAN+rVV10 single point (12 atoms, 128 k-points): 13 s on 16 vCPUs (Intel Xeon).", "Our DFT code, r²SCAN+rVV10 relaxation, 2 runs (12 atoms): 14 s (100 k-points, 2 steps) and 23 s (48 k-points, 7 steps) on 16 vCPUs (Intel Xeon).", "Our DFT code, r²SCAN+rVV10 single point with band energies, 3 runs (12 atoms, 4×4×4 k-mesh): from 5 s (bands at 20 k-points) to 24 s (bands at 57 k-points) on 16 vCPUs, summing to 40 s.", "Our DFT code, r²SCAN+rVV10+SOC single point with band energies, 2 runs (12 atoms, 40 k-points): 9 s (bands at 11 k-points) and 21 s (with a search for the band edges over many further k-points) on 16 vCPUs.", "Together these used 35 vCPU-minutes."]}}